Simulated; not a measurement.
{"formula": "MgCuP", "space_group": "Pnma", "property": "spin–orbit splittings at the band edges", "method": {"name": "r²SCAN with spin–orbit coupling", "program": "dft", "known_error": "In our tests on 11 semiconductors with no atom heavier than tellurium, r²SCAN's split-off energies were typically 5% under the measured ones (in Carrier and Wei, arXiv:cond-mat/0403409), while its gaps are usually too narrow, and its spin splittings have had only one test against measurement (Sakano et al., arXiv:1205.3005)."}, "notes": ["The bands, and so the gap, were made self-consistent with spin–orbit coupling, with no atom moved.", "The crystal has an inversion, which with time reversal keeps every level twofold, so no band's spins are split.", "Coordinates of k are in the reciprocal axes of the conventional cell."], "caution": "The crystal's structure or ground state is in some doubt; see the notes after the results.", "values": {"r²SCAN_gap_without_the_coupling_eV": 0.21, "r²SCAN_gap_with_the_coupling_eV": 0.21, "valence_top_at": "Γ", "conduction_bottom_at": "near k = (0, 0.36, 0)", "valence_spin_splitting_meV": 0, "valence_spin_splitting_coefficient_α_eV_Å": 0, "conduction_spin_splitting_meV": 0, "conduction_spin_splitting_coefficient_α_eV_Å": 0}, "structure": {"cell": {"a": 6.495, "b": 3.823, "c": 7.088}, "sites": [["Mg", "4c", 0.0311, 0.25, 0.1802], ["Cu", "4c", 0.1254, 0.25, 0.5615], ["P", "4c", 0.2537, 0.25, 0.8785]], "relaxed_in": "r²SCAN", "starting_structure": "a calculated one from the Materials Project"}, "ground_state": {"method": "r²SCAN", "program": "dft", "energy_above_hull_meV_per_atom": 0, "magnetic_order": "none"}, "notes_on_the_results": {"notes": ["Without the coupling, neither edge is a threefold level that lies clear of the other bands, so no split-off energy is given.", "The remaining notes are on the crystal's structure and ground state.", "In r²SCAN, a gap as narrow as this crystal's is often half the real one, or less."]}, "run_times": {"this_property": ["r²SCAN+SOC single point with band energies (12 atoms, 90 k-points, with a search for the band edges): 2.0 min on 16 vCPUs (AMD EPYC)."]}}